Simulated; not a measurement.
{"series": "The size of Au on a site in metals", "what_changes": "the host", "about": "These values are gathered from the members' own records, and the series may have further members that aren't given here. A pair of members is compared in the methods that have both. The methods disagree on it if two put it in opposite orders, each by more than any stated margin, and it's otherwise too close to tell if one is within that margin. Signs are counted likewise. A percentage is null where the mean size is within the margin. Agreement between methods doesn't show that they're right.", "quantities": [{"quantity": "the relaxation volume, in Å³", "methods_and_checks": ["Plane-wave PAW DFT, from supercells' stresses, with each method on its own lattice. On about 4×4×4 k-points the main method (PBEsol, or RPBE in Fe, Co and Ni) missed 63 measured volumes of solutes and vacancies in elemental metals by just over 25% of their mean size on average, with every clear sign right, which narrowly fails a mark that was set beforehand. It was worst in iron and for both vacancies that were checked, whose contractions came out about twice the measured ones. No compound was checked. The series' departures from straight lines depend on the k-mesh, and are unsure."], "members": [{"member": "bcc Fe", "RPBE": 13.0, "PBEsol": 8.2}, {"member": "bcc Mo", "PBEsol": 1.5, "r²SCAN": 1.5, "RPBE": 2.0}, {"member": "bcc Nb", "PBEsol": -1.7, "r²SCAN": -2.0, "RPBE": -1.5}, {"member": "bcc Ta", "PBEsol": -1.7, "r²SCAN": -2.0, "RPBE": -1.5}, {"member": "bcc W", "PBEsol": 1.4, "r²SCAN": 1.5, "RPBE": 1.8}, {"member": "fcc Ag", "note": "In this host even 6×6×6 k-points leave a solute's relaxation volume somewhat uncertain.", "PBEsol": 0.2, "r²SCAN": 0.1, "RPBE": -0.4}, {"member": "fcc Al", "PBEsol": -1.0, "r²SCAN": 0.4, "RPBE": 0.0}, {"member": "fcc Co", "RPBE": 7.6, "PBEsol": 7.0}, {"member": "fcc Cu", "PBEsol": 6.6, "r²SCAN": 7.0, "RPBE": 7.0}, {"member": "fcc Ir", "PBEsol": 2.7, "r²SCAN": 2.9, "RPBE": 3.2}, {"member": "fcc Ni", "RPBE": 7.9, "PBEsol": 7.2}, {"member": "fcc Pt", "PBEsol": 1.8, "RPBE": 2.2}, {"member": "fcc Rh", "PBEsol": 3.4, "r²SCAN": 3.6, "RPBE": 3.9}, {"member": "hcp Co", "RPBE": 7.8, "PBEsol": 7.2}, {"member": "hcp Ti", "PBEsol": -1.3, "r²SCAN": -1.8, "RPBE": -1.3}], "agreement": {"margin": 0.7, "PBEsol against RPBE": {"on_each_member's_sign": {"agree": 13, "disagree": 0, "too_close_to_tell": 2}, "on_each_pair's_order": {"agree": 88, "disagree": 0, "too_close_to_tell": 17}, "mean_difference": -0.68, "mean_absolute_difference_as_percent_of_the_mean_size": 18.7, "mean_absolute_difference_in_changes_between_members_as_percent_of_their_mean_size": 18.6}, "r²SCAN against RPBE": {"on_each_member's_sign": {"agree": 8, "disagree": 0, "too_close_to_tell": 2}, "on_each_pair's_order": {"agree": 39, "disagree": 0, "too_close_to_tell": 6}, "mean_difference": -0.2, "mean_absolute_difference_as_percent_of_the_mean_size": 16.8, "mean_absolute_difference_in_changes_between_members_as_percent_of_their_mean_size": 12.6}}}]}